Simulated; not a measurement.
{"formula": "Rb2Zn3(SeO3)4", "space_group": "P2_1/c", "property": "relaxed structure and ground state", "method": {"name": "revPBE", "program": "dft", "in_general": "The crystal is relaxed with density functional theory in a plane-wave PAW code, using revPBE, a GGA functional, with spin. DFT starts from a learned potential's guess (PET-MAD or PET-OMat) where that lies near the starting structure, and from the starting structure too where the guess goes far. A few collinear magnetic orders are tried wherever a moment survives, and the relaxation keeps the starting symmetry unless such an order lowers it. All this is at 0 K, for perfectly ordered crystals, without zero-point energy, spin–orbit coupling, a Hubbard U or long-range dispersion forces."}, "values": {"volume_Å3_per_atom": 20.58, "density_g_per_cm3": 3.36, "formation_energy_eV_per_atom": -1.124, "band_gap_eV": 4.14, "least_direct_gap_eV": 4.19, "magnetic_order": "none"}, "structure": {"cell": {"a": 14.486, "b": 7.726, "c": 15.515, "beta": 95.29}, "sites": [["Rb", "4e", 0.0076, 0.1061, 0.3392], ["Rb", "4e", 0.4934, 0.6675, 0.1677], ["Zn", "4e", 0.1018, 0.1589, 0.0725], ["Zn", "4e", 0.2563, 0.1039, 0.774], ["Zn", "4e", 0.3887, 0.1198, 0.0807], ["Se", "4e", 0.1173, 0.5867, 0.4036], ["Se", "4e", 0.2473, 0.5266, 0.7235], ["Se", "4e", 0.255, 0.028, 0.5623], ["Se", "4e", 0.3807, 0.6485, 0.408], ["O", "4e", 0.0183, 0.7069, 0.3753], ["O", "4e", 0.0742, 0.1, 0.9464], ["O", "4e", 0.1431, 0.0949, 0.5753], ["O", "4e", 0.1415, 0.5222, 0.3013], ["O", "4e", 0.1773, 0.5312, 0.6272], ["O", "4e", 0.2104, 0.1539, 0.2765], ["O", "4e", 0.3075, 0.2057, 0.5212], ["O", "4e", 0.306, 0.4906, 0.1676], ["O", "4e", 0.3568, 0.0303, 0.1966], ["O", "4e", 0.3688, 0.0522, 0.8577], ["O", "4e", 0.4022, 0.6015, 0.5166], ["O", "4e", 0.4865, 0.724, 0.3801]], "relaxed_in": "revPBE", "starting_structure": "a measured one from the Crystallography Open Database", "before_relaxation": {"space_group": "P2_1/c", "cell": {"a": 14.063, "b": 7.103, "c": 14.608, "beta": 94.31}, "sites": [["Rb", "4e", 0.0001, 0.1315, 0.339], ["Rb", "4e", 0.4964, 0.6597, 0.1673], ["Zn", "4e", 0.1052, 0.1591, 0.0758], ["Zn", "4e", 0.2582, 0.101, 0.7702], ["Zn", "4e", 0.3867, 0.1257, 0.0782], ["Se", "4e", 0.1187, 0.6181, 0.4045], ["Se", "4e", 0.2446, 0.5437, 0.7274], ["Se", "4e", 0.2556, 0.0068, 0.552], ["Se", "4e", 0.383, 0.6713, 0.4061], ["O", "4e", 0.016, 0.7262, 0.3717], ["O", "4e", 0.0794, 0.0836, 0.9475], ["O", "4e", 0.145, 0.0764, 0.5702], ["O", "4e", 0.1504, 0.5539, 0.3008], ["O", "4e", 0.1774, 0.5582, 0.6274], ["O", "4e", 0.2006, 0.15, 0.2735], ["O", "4e", 0.3058, 0.1983, 0.5095], ["O", "4e", 0.308, 0.5044, 0.1594], ["O", "4e", 0.3518, 0.0324, 0.1998], ["O", "4e", 0.3717, 0.0399, 0.8534], ["O", "4e", 0.4045, 0.6162, 0.5178], ["O", "4e", 0.4908, 0.7456, 0.3788]]}}, "measured": ["The calculation began from the structure of COD 1560652 (Lü et al., Journal of Solid State Chemistry, 2016, doi:10.1016/j.jssc.2016.09.031)."], "notes_on_the_results": {"notes": ["Relaxed Rb₂Zn₃(SeO₃)₄: space group P2_1/c, 84 atoms in the primitive cell, 20.58 Å³ per atom, 3.36 g/cm³", "Neighbours: Rb1 has 6 O at 2.93 to 3.41 Å [1 more O at 3.83 Å]. Rb2 has 7 O at 3.00 to 3.52 Å [1 more O at 3.98 Å]. Zn1, Zn2 and Zn3 have 4 O at 1.96 to 2.03 Å [ZnO₄ tetrahedron, angles 95 to 123°]. Se1, Se2, Se3 and Se4 have 3 O at 1.72 to 1.74 Å [SeO₃ trigonal pyramid]. O1 and O12 have 1 Se at 1.73 Å, 1 Zn at 2.02 Å (Se–O–Zn 122 to 125°) and 2 Rb at 3.14 to 3.52 Å. O2, O3, O4, O6, O8, O10 and O11 have 1 Se at 1.72 to 1.74 Å, 1 Zn at 1.99 to 2.03 Å (Se–O–Zn 120 to 131°) and 1 Rb at 2.93 to 3.20 Å. O5 and O7 have 1 Se at 1.72 to 1.73 Å and 1 Zn at 1.96 to 1.98 Å (Se–O–Zn 128 to 130°). O9 has 1 Se at 1.73 Å, 1 Zn at 2.02 Å (Se–O–Zn 126°) and 2 Rb at 3.07 and 3.48 Å. The shortest Rb–Zn distance is 3.99 Å.", "DFT ends in this structure both from the starting structure and from a learned potential's guess.", "Formation energy: −1.124 eV per atom, from bcc Rb (space group Im-3m), hcp Zn (space group P6_3/mmc), trigonal Se (space group P3_121) and O₂ molecules.", "Magnetism: no moments survive from a start with parallel spins.", "Band gap (revPBE): 4.14 eV, indirect, from Γ to a point near k = (0.5, 0.33, 0). The least direct gap is 4.19 eV, at a point near k = (0.12, 0.28, 0.01). Here k is in the reciprocal axes of the conventional cell."]}, "run_times": {"this_calculation": ["The learned potential PET-MAD, first guess at the structure, which DFT may not use (84 atoms): 20 s on 4 vCPUs (Intel Xeon).", "revPBE single point, 3 runs (84 atoms): from 36 s (8 k-points, spin-polarised) to 77 s (24 k-points) on 16 vCPUs, summing to 2.8 min.", "revPBE relaxation, 4 runs (84 atoms): from 20 s (4 k-points, 2 steps) to 51 s (8 k-points, 8 steps) on 16 vCPUs, summing to 2.0 min.", "revPBE single point with band energies, 3 runs (84 atoms, 9 k-points): from 46 s (bands at 15 k-points) to 4.2 min (bands at 36 k-points) on 16 vCPUs (Intel Xeon), summing to 6.6 min.", "Together these used 3.0 vCPU-hours."]}}